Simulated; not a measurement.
{"formula": "CuTi3S6", "space_group": "R-3", "property": "relaxed structure and formation energy", "method": {"name": "r²SCAN", "program": "dft", "known_error": "On compounds other than oxides and halides in our tests, it missed measured formation enthalpies by 0.06 eV per atom and volumes by 1.6% on average. Its competing phases and elements may have used any of our builds. Put on one zero, their energies agreed within 0.13 meV per atom in nine of ten, but about one magnetic run in fifty ended in another state."}, "notes": ["A learned potential took the relaxation's first steps, and DFT finished it. No distortion of lower symmetry was looked for, except any that an order of spins or orbitals brings, so the crystal may be unstable against one.", "The hull is built from a list of measured and predicted phases of these elements, in the same method. Most of those were relaxed by a learned potential and then loosely by DFT, which in a few left the potential's cell as it was.", "In our tests the cohesive energies of 22 transition metals missed by 0.4 eV per atom on average, and a compound carries its elements' errors in proportion.", "The states at the Fermi level are averaged over about 0.1 eV.", "A label such as Ti1 counts that element's sites, in the structure's order.", "The formation energy is relative to fcc Cu, ω-Ti (lower in r²SCAN than its usual form) and orthorhombic S₈."], "values": {"formation_energy_eV_per_atom": -1.371, "energy_above_hull_meV_per_atom": 32, "cohesive_energy_eV_per_atom": 4.94, "band_gap_eV": 0.0, "states_at_fermi_level_per_eV_per_atom": 0.39, "unenhanced_sommerfeld_coefficient_mJ_per_K2_per_mol_of_atoms": 0.92, "density_g_per_cm3": 3.75, "volume_Å3_per_atom": 17.68, "magnetic_order": "none", "dimensions_of_bonding": 3, "is_polar": false, "nearest_neighbours_Å": {"Ti–S": 2.41, "Cu–S": 2.46}, "neighbours": {"Cu": "6 S at 2.46 Å and 2 Ti at 2.98 Å [CuS₆ octahedron]", "Ti1": "6 S at 2.43 Å [TiS₆ octahedron]", "Ti2": "6 S (3 at 2.41 and 3 at 2.46 Å) and 1 Cu at 2.98 Å [TiS₆ octahedron]", "S": "3 Ti (1 at 2.41, 1 at 2.43 and 1 at 2.46 Å) and 1 Cu at 2.46 Å"}, "shortest_distances_of_other_pairs_Å": {"Ti–Ti": 3.41}, "lowest_mixture_of_other_formulas": [{"formula": "CuTi4S8", "space_group": "F-43m", "share_of_atoms": 0.65, "formation_energy_eV_per_atom": -1.427, "structure_is_by_analogy": true}, {"formula": "CuTi2S4", "space_group": "Fd-3m", "share_of_atoms": 0.35, "formation_energy_eV_per_atom": -1.359, "structure_is_from": "the Materials Project"}], "energy_above_that_mixture_meV_per_atom": 32}, "structure": {"cell": {"a": 5.912, "c": 17.526}, "sites": [["Cu", "3a", 0, 0, 0], ["Ti", "3b", 0, 0, 0.5], ["Ti", "6c", 0, 0, 0.1698], ["S", "18f", 0.0022, 0.3336, 0.5818]], "relaxed_in": "r²SCAN", "before_relaxation": {"source": "a calculated one from the Alexandria database", "space_group": "R-3", "cell": {"a": 5.902, "c": 17.691}, "sites": [["Cu", "3a", 0, 0, 0], ["Ti", "3b", 0, 0, 0.5], ["Ti", "6c", 0, 0, 0.1688], ["S", "18f", 0.0005, 0.3324, 0.582]]}}, "notes_on_the_results": {"notes": ["Through its 6 S, Cu shares faces with 2 Ti, and corners with 12 Ti. Through its 6 S, Ti1 shares edges with 6 Ti, and corners with 6 Cu. Through its 6 S, Ti2 shares a face with 1 Cu, edges with 6 Ti, and corners with 3 Cu.", "Another structure of this formula, one from the Materials Project in space group P3m1, lies 30 meV per atom below the crystal. That structure has a formation energy of −1.402 eV per atom and 18.4 Å³ per atom, and is listed with 120 atoms in its primitive cell. On its own mesh of k-points, that structure's gap is zero in r²SCAN (a full calculation may find another magnetic order, and a gap that differs by about 1 eV).", "No lower state came from starting with parallel or opposed spins."]}, "run_times": {"relaxation_and_ground_state": ["The learned potential PET-MAD, first guess at the structure, which DFT may not use (10 atoms): 12 s on 4 vCPUs (AMD EPYC).", "r²SCAN single point, 7 runs (10 atoms): from 8 s (200 k-points, light settings) to 18 s (200 k-points, spin-polarised, light settings) on 4 vCPUs (AMD EPYC), summing to 90 s.", "r²SCAN single point, 4 runs: from 7 s (10 atoms, 648 k-points) to 13 s (20 atoms, 100 k-points, spin-polarised, light settings) on 16 vCPUs (AMD EPYC), summing to 41 s.", "r²SCAN relaxation (10 atoms, 245 k-points, 5 steps): 8 s on 16 vCPUs (AMD EPYC).", "r²SCAN single point with band energies (10 atoms, 320 k-points, bands at 246 k-points): 11 s on 16 vCPUs (AMD EPYC).", "Together these used 23 vCPU-minutes."]}}